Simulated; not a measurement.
{"formula": "Pd8GeSb2", "space_group": "Immm", "property": "plasma frequency and Fermi velocity", "method": {"name": "r²SCAN", "program": "The DFT code and BoltzTraP2 26.3.1", "known_error": "In our tests on 28 metals, its plasma frequencies missed the measured ones by 13% in the median and were mostly too high, most of all in the magnets Fe and FeSn, at 1.7 and 2.6 times the measured."}, "notes": ["BoltzTraP2 interpolated the bands from 1319 irreducible k-points. The sums over the Fermi surface are at 300 K, without spin–orbit coupling. The plasma frequency is Drude's, unscreened. All electrons are taken to have one mean free path λ, which isn't calculated. Correlations that make electrons heavier are left out."], "values": {"plasma_frequency_eV": 3.64, "rms_fermi_velocity_1e5_m_per_s": 5.11, "resistivity_times_mean_free_path_1e-16_ohm_m2": 20.5, "lowest_plasma_frequency_eV": 3.33, "highest_plasma_frequency_eV": 4.14, "resistivity_times_mean_free_path_along_best_axis_1e-16_ohm_m2": 16.1, "resistivity_times_mean_free_path_along_worst_axis_1e-16_ohm_m2": 24.5}, "structure": {"cell": {"a": 4.058, "b": 7.584, "c": 11.797}, "sites": [["Pd", "4g", 0, 0.3096, 0], ["Pd", "4i", 0, 0, 0.1271], ["Pd", "8l", 0, 0.2358, 0.3378], ["Ge", "2b", 0, 0.5, 0.5], ["Sb", "4j", 0.5, 0, 0.3136]], "relaxed_in": "r²SCAN", "starting_structure": "a calculated one from the Alexandria database"}, "ground_state": {"method": "r²SCAN", "program": "dft", "energy_above_hull_meV_per_atom": 59, "magnetic_order": "none"}, "notes_on_the_results": {"notes": ["The plasma frequency is 4.14 eV along b, 3.39 along c and 3.33 along a, with a root mean square of 3.64. On their own k-mesh, these sums have 0.32 states per eV and atom at the Fermi level.", "The resistivity times λ is 16.1 × 10⁻¹⁶ Ω m² along b, 23.2 along c and 24.5 along a, with a harmonic mean of 20.5."]}, "run_times": {"this_property": ["r²SCAN single point with band energies, 8 runs (11 atoms, 288 k-points): from 15 s to 85 s (both of those: bands at 320 k-points) on 16 vCPUs, summing to 5.2 min.", "BoltzTraP2, band interpolation and Boltzmann transport, 4 runs (11 atoms): from 5 s (6 bands, 192 irreducible k-points) to 19 s (6 bands, 1,319 irreducible k-points) on 4 vCPUs (AMD EPYC), summing to 38 s.", "Together these used 85 vCPU-minutes."]}}